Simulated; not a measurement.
{"formula": "Ba2LaRuO6", "space_group": "C2/m", "property": "lattice thermal conductivity", "of": {"temperature_K": 600}, "method": {"name": "the phonons' Boltzmann equation with three-phonon, four-phonon and isotope scattering but none by spins, and wave-like tunnelling between branches, on forces from r²SCAN", "program": "The DFT code, phono3py 4.13 and FourPhonon 1.3, with our own scripts for the force constants", "known_error": "In our tests near 300 K, some in PBEsol, crystals that were too anharmonic for this method or had imaginary modes came out at 0.3 to 4 times the measured value."}, "notes": ["The forces are those of the antiferromagnetic state that was calculated, at 0 K. Heat that the spins carry is left out, and so is their scattering of phonons. That scattering would lower the lattice's part, above all where the spins are disordered. In our test at 300 K, MnF₂, MnO and MnTe, and NiO and Fe₂O₃ with a U, came out at 0.7 to 1.4 times their measured conductivities, but Cr₂O₃ at 3.4 times.", "An element's sites are numbered in the order in which the structure lists them.", "Wavevectors q are in the reciprocal axes of the conventional cell.", "The remaining notes are on the crystal's structure and ground state.", "r²SCAN can choose the wrong magnetic order, or give one to a crystal that really has none."], "caution": "Some of these results are doubtful; see the notes after them.", "values": {"conductivity_W_per_m_K": null}, "structure": {"cell": {"a": 10.446, "b": 6.027, "c": 6.098, "beta": 125.24}, "sites": [["Ba", "4i", 0.2477, 0, 0.7443], ["La", "2a", 0, 0, 0], ["Ru", "2d", 0, 0.5, 0.5], ["O", "4i", 0.2738, 0, 0.2219], ["O", "8j", 0.0278, 0.2709, 0.3029]], "relaxed_in": "r²SCAN", "starting_structure": "a measured one from the Crystallography Open Database"}, "ground_state": {"method": "r²SCAN", "program": "dft", "energy_above_hull_meV_per_atom": 0, "magnetic_order": "antiferromagnetic"}, "notes_on_the_results": {"notes": ["The conductivity isn't settled, since at 600 K the calculated widths of its phonons are on average 9.6% of their frequencies, and we trust this perturbation theory only up to 8%. The fitted force constants give no imaginary phonon.", "The solution itself came to 1.07 W/(m K), as a mean over directions. That and the figures below may be far off, and count as no values. In our tests, crystals that were too anharmonic mostly came out at 0.4 to 0.9 times their measured conductivities, but CuI at 4 times. The force constants were fitted to the forces in 70 randomly displaced supercells, with Born charges found by perturbation theory with PBEsol+U, on the crystal as relaxed in that, with a U of 3.5 eV on Ru.", "By direction, the solution came to 1.08 W/(m K) along a, 1.03 along b and 1.12 along c.", "The heat capacity is 2.52 MJ/(m³ K). In displacements as large as classical thermal motion's, the cubic forces are 21% of the harmonic ones. The strongest bonds set that figure, which says little of a loosely held atom. Over all the modes, most of which carry little heat, the phonons' widths are on average 9.6% of their frequencies. Four-phonon collisions make 28% of the scattering of those that carry the heat.", "Half of the heat is carried by phonons below 87 cm⁻¹, and nine tenths below 347, in a spectrum that reaches 739 and whose widest gap runs from 407 to 487. Half is carried by free paths of over 0.99 nm, in modes that hold 5.6% of the heat capacity. Half is carried by phonons that are faster than 2.0 km/s, and half by those that live longer than 0.59 ps. These medians follow whichever modes still carry the heat, so more scattering can raise them.", "By frequency, in steps of 50 cm⁻¹ from zero, the shares of the heat are 34, 18, 20, 9, 3, 1, 4 and 5%, with 4% above 400. By branch, counted from the lowest at each wavevector, the first 6 carry 13, 21, 13, 2, 2 and 2%, and the other 24 together 48%.", "These are the 8 modes with the largest shares of the heat on this mesh of 810 wavevectors, each with its number of equivalent wavevectors, its frequency, speed and lifetime, and their joint share: branch 3 at q = (0, 0, 1/9), ×2, 40 cm⁻¹, 5.0 km/s, 4.9 ps, 2.7%; branch 2 at q = (0, 0, 1/9), ×2, 24 cm⁻¹, 3.3 km/s, 11 ps, 2.6%; branch 3 at q = (1/5, 0, 0), ×2, 46 cm⁻¹, 5.5 km/s, 3.8 ps, 2.4%; branch 3 at q = (1/5, 0, −1/9), ×2, 38 cm⁻¹, 5.2 km/s, 3.5 ps, 1.9%; branch 2 at q = (0, 1/9, 1/9), ×4, 27 cm⁻¹, 3.3 km/s, 4.8 ps, 1.8%; branch 2 at q = (1/5, 0, −1/9), ×2, 23 cm⁻¹, 3.3 km/s, 8.1 ps, 1.8%; branch 3 at q = (0, 1/9, 0), ×2, 34 cm⁻¹, 5.3 km/s, 2.2 ps, 1.2%; branch 2 at q = (1/5, 1/9, 0), ×4, 31 cm⁻¹, 3.4 km/s, 2.8 ps, 1.1%. The modes nearest Γ also stand for the longer waves that the mesh misses, so their shares, and those of the lowest frequencies, depend on the mesh. The four-phonon rates are sampled at random, so the lifetime and share of a mode that is scattered mostly that way can be far off.", "It would be 27% higher without four-phonon scattering, the same with one isotope of each element, and 1% lower by relaxation times, which treat every collision as resisting the flow. Tunnelling between modes gives 44% of it, or 0.48 W/(m K), which is left out of the shares of the heat above. Our own correction for the longest sound waves, which phono3py's mesh samples poorly, gives 5% of the conductivity. In grains of 100 nm, whose walls scatter every phonon, it is 1.04 W/(m K), or 97% as much. Of the heat in those grains, tunnelling aside, half is carried below 100 cm⁻¹ and nine tenths below 349, and the lowest three branches carry 43%. With the bulk crystal's tunnelling, the conductivity within such a grain is 1.04 W/(m K) along a, 1.01 along b and 1.08 along c. Tunnelling isn't calculated again for the mean values without four-phonon scattering, with one isotope of each element and in grains, but is held at 0.48 W/(m K).", "By the fitted force constants, the lowest optical mode at Γ is 50 cm⁻¹, with 100% of its kinetic energy on O (89% on O2 and 11% on O1); and the lowest mode of the waves that double the cell, at the zone-boundary point q = (1, 0, 0), is 37 cm⁻¹, with 59% of its kinetic energy on Ba and 41% on O (41% on O2). Under 40 cm⁻¹ the fit can be off by tens of cm⁻¹, and can hide a weak instability.", "At 600 K its phonons are strongly damped. Heat then also shifts their frequencies, which is left out, and can change the value by a third or more.", "A separate calculation of its harmonic spectrum, by frozen waves, found no imaginary mode at its own wavevectors.", "The remaining notes are on the crystal's structure and ground state.", "The crystal's relaxation began in space group P-1 with 10 atoms in the primitive cell, and ended within 0.03 Å of the higher symmetry of space group C2/m.", "Without a U, the gap in r²SCAN of a compound with moments on an open d shell can be several times too narrow.", "The ground state leaves out spin–orbit coupling, which is strong on Ru, and can change or remove the moments, and with them the order and any gap."]}, "run_times": {"this_property": ["Drawing of randomly displaced supercells: 2 s on 4 vCPUs (Intel Xeon).", "r²SCAN single point, 74 runs (spin-polarised): from 16 s (60 atoms, 2×2×2 k-mesh) to 1.7 min (100 atoms, 12 k-points) on 16 vCPUs (AMD EPYC), summing to 51 min.", "PBEsol+U single point (20 atoms, 36 k-points, spin-polarised): 18 s on 4 vCPUs (AMD EPYC).", "PBEsol+U relaxation, 2 runs (20 atoms, spin-polarised): 16 s (36 k-points, 6 steps) and 19 s (120 k-points, 2 steps) on 16 vCPUs (AMD EPYC).", "PBEsol+U single point with band energies, 3 runs (20 atoms, 120 k-points, spin-polarised): from 18 s (bands at 30 k-points) to 33 s (bands at 131 k-points) on 16 vCPUs (AMD EPYC), summing to 69 s.", "PBEsol+U DFPT permittivity and Born charges with their ground state (20 atoms, 72 k-points, 288-point k-mesh for the field's response in a reduced basis, spin-polarised): 6.5 min on 32 vCPUs (AMD EPYC).", "phono3py and FourPhonon, phonon Boltzmann transport with three-phonon scattering and randomly sampled four-phonon processes, after a fit of force constants to given forces (10 atoms, 810 three-phonon q-points): 3.5 min on 16 vCPUs (AMD EPYC).", "Together these used 19 vCPU-hours."]}}